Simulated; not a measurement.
{"formula": "Ba12Pt2Ag5", "space_group": "C2/m", "property": "plasma frequency and Fermi velocity", "method": {"name": "r²SCAN", "program": "The DFT code and BoltzTraP2 26.3.1", "known_error": "In our tests on 28 metals, its plasma frequencies missed the measured ones by 13% in the median and were mostly too high, most of all in the magnets Fe and FeSn, at 1.7 and 2.6 times the measured."}, "notes": ["BoltzTraP2 interpolated the bands from 1414 irreducible k-points. The sums over the Fermi surface are at 300 K, without spin–orbit coupling. The plasma frequency is Drude's, unscreened. All electrons are taken to have one mean free path λ, which isn't calculated. Correlations that make electrons heavier are left out."], "structure": {"cell": {"a": 18.896, "b": 8.924, "c": 10.643, "beta": 106.02}, "sites": [["Ba", "4i", 0.0109, 0, 0.8098], ["Ba", "4i", 0.4978, 0, 0.2085], ["Ba", "8j", 0.1484, 0.247, 0.5648], ["Ba", "8j", 0.1698, 0.2629, 0.0974], ["Pt", "4g", 0, 0.2554, 0], ["Ag", "2c", 0, 0, 0.5], ["Ag", "4i", 0.3014, 0, 0.64], ["Ag", "4i", 0.3112, 0, 0.1634]], "relaxed_in": "r²SCAN", "starting_structure": "a calculated one from the Alexandria database"}, "values": {"plasma_frequency_eV": 1.56, "rms_fermi_velocity_1e5_m_per_s": 2.53, "resistivity_times_mean_free_path_1e-16_ohm_m2": 55.4, "lowest_plasma_frequency_eV": 1.45, "highest_plasma_frequency_eV": 1.74, "resistivity_times_mean_free_path_along_best_axis_1e-16_ohm_m2": 47.0, "resistivity_times_mean_free_path_along_worst_axis_1e-16_ohm_m2": 62.5}, "ground_state": {"method": "r²SCAN", "program": "dft", "energy_above_hull_meV_per_atom": 51, "magnetic_order": "none"}, "notes_on_the_results": {"notes": ["The plasma frequency is 1.74 eV along b, 1.48 at 25° from [101] and 1.45 at 7° from [10−1], with a root mean square of 1.56. On their own k-mesh, these sums have 0.66 states per eV and atom at the Fermi level.", "The resistivity times λ is 47.0 × 10⁻¹⁶ Ω m² along b, 59.3 at 28° from [101] and 62.5 at 4° from [10−1], with a harmonic mean of 55.4."]}, "run_times": {"this_property": ["r²SCAN single point with band energies, 10 runs (19 atoms, 72 k-points): from 46 s (bands at 32 k-points) to 4.5 min (bands at 580 k-points) on 16 vCPUs (Intel Xeon), summing to 25 min.", "BoltzTraP2, band interpolation and Boltzmann transport, 5 runs (19 atoms, 11 bands): from 3 s (32 irreducible k-points) to 9 s (1,414 irreducible k-points) on 4 vCPUs, summing to 24 s.", "Together these used 6.7 vCPU-hours."]}}